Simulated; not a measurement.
{"material": "amorphous Y₀.₇Hf₀.₃O₁.₂N₀.₃ on GaN", "family": "amorphous insulators on GaN and silicon carbide", "design": {"channel": "GaN", "host": "Y", "guest": "Hf", "share": 0.3, "nitrogen": 0.2}, "what": "one periodic stack of amorphous Y₀.₇Hf₀.₃O₁.₂N₀.₃ and GaN(0001), with two interfaces", "formula": "Ga120Hf13Y30H18N134O59", "method": "Quenched from the melt with the learned potential PET-MAD, and partly relaxed in r²SCAN with the channel's inner planes held. The barriers use this stack's line-up, HSE06 edges for the channel, and dielectric-dependent PBE0 edges for the vibrating glass. The channel is two mirrored halves, whose backs are capped with hydrogen and face each other across a gap.", "check_against_measurements": {"summary": "Barriers for holes were compared with 18 photoemission values from three groups, mostly of simple oxides on GaN. A change of insulator within one group's values was 0.63 eV off, against 1.03 eV for predicting no change, but among the metal oxides alone it was hardly better than predicting no change. Barriers for electrons failed the same check (1.6 eV off, no better than no change), and oxynitrides, the interface's own dipole and the other properties are unchecked.", "properties": {"barrier for holes": {"bar": "missed, with an error in a change of 0.63 eV, where 0.5 was allowed and predicting no change gives 1.03", "least_change_taken_as_resolved": "0.65 eV"}}, "failed": {"barrier for electrons": "an error in a change of 1.63 eV, against a bar of 0.50 and 1.60 for predicting no change"}}, "known_limit": "Against 12 measured cases on GaN and SiC, ten of this method's conduction edges were within about 0.8 eV, as often high as low. MgO's was about 3 eV too low, and that of an oxide of Al and Ti 1.5 eV too high. So a change in the barrier for electrons between insulators was no better than predicting none.", "caveats": ["By our own rule, a cell is partly crystallised if its cations' strongest Bragg peak is over half a perfect crystal's. Glassy ones have 0.15 to 0.4 of it, and some lie between.", "The hybrid's gaps of these glasses can miss those of real films by about 2 eV either way. Silica's is 9.9 eV against a measured 8.9 (Afanas'ev and Stesmans, 2000), and MgO's barriers on GaN are 2.3 eV for holes and 0.1 for electrons, against a measured 1.2 and 2.8 (Supardan and colleagues, 2019)."], "quench_ps": 13.8, "partly_crystallised": false, "strongest_bragg_peak_of_the_cations": 0.35, "barriers_ev": {"electrons": 1.212, "holes": 0.069}, "r2scan_gap_at_one_k_point_ev": 1.598, "largest_force_left_ev_angstrom": 0.103, "structure_from_learned_potential": {"lattice_angstrom": [[9.567, 5.524, 0.0], [-9.567, 5.524, 0.0], [0.0, 0.0, 46.247]], "sites_fractional": [["Ga", 0.9944, 0.4977, 0.6077], ["Ga", 0.1622, 0.8336, 0.6088], ["Ga", 0.9959, 0.9992, 0.6062], ["Ga", 0.1594, 0.3334, 0.6079], ["Ga", 0.3323, 0.665, 0.5991], ["Ga", 0.3269, 0.1682, 0.6065], ["Ga", 0.4953, 0.5037, 0.6088], ["Ga", 0.6656, 0.8293, 0.606], ["Ga", 0.4986, 0.999, 0.6086], ["Ga", 0.6574, 0.3299, 0.6071], ["Ga", 0.8279, 0.6651, 0.6068], ["Ga", 0.8275, 0.1683, 0.6034], ["N", 0.1634, 0.6669, 0.5943], ["N", 0.3296, 0.9991, 0.5945], ["N", 0.1613, 0.1681, 0.5929], ["N", 0.3253, 0.4955, 0.5921], ["N", 0.4993, 0.8327, 0.5924], ["N", 0.4933, 0.3348, 0.5931], ["N", 0.6638, 0.6649, 0.5923], ["N", 0.8297, 0.9994, 0.5924], ["N", 0.6581, 0.1653, 0.592], ["N", 0.829, 0.4978, 0.5936], ["N", 0.9976, 0.8314, 0.5932], ["N", 0.9965, 0.3356, 0.5923], ["Ga", 0.1643, 0.6668, 0.5502], ["Ga", 0.3331, 0.0001, 0.5514], ["Ga", 0.1662, 0.167, 0.5507], ["Ga", 0.3327, 0.4972, 0.5498], ["Ga", 0.502, 0.8354, 0.5497], ["Ga", 0.4993, 0.3337, 0.551], ["Ga", 0.6663, 0.666, 0.5505], ["Ga", 0.8333, 0.9998, 0.5502], ["Ga", 0.665, 0.1669, 0.5502], ["Ga", 0.8323, 0.4994, 0.551], ["Ga", 0.9997, 0.8329, 0.5509], ["Ga", 0.0005, 0.3342, 0.5503], ["N", 0.0, 0.5, 0.5367], ["N", 0.1667, 0.8333, 0.5367], ["N", 0.0, 0.0, 0.5367], ["N", 0.1667, 0.3333, 0.5367], ["N", 0.3333, 0.6667, 0.5367], ["N", 0.3333, 0.1667, 0.5367], ["N", 0.5, 0.5, 0.5367], ["N", 0.6667, 0.8333, 0.5367], ["N", 0.5, 0.0, 0.5367], ["N", 0.6667, 0.3333, 0.5367], ["N", 0.8333, 0.6667, 0.5367], ["N", 0.8333, 0.1667, 0.5367], ["Ga", 0.0, 0.5, 0.4944], ["Ga", 0.1667, 0.8333, 0.4944], ["Ga", 0.0, 0.0, 0.4944], ["Ga", 0.1667, 0.3333, 0.4944], ["Ga", 0.3333, 0.6667, 0.4944], ["Ga", 0.3333, 0.1667, 0.4944], ["Ga", 0.5, 0.5, 0.4944], ["Ga", 0.6667, 0.8333, 0.4944], ["Ga", 0.5, 0.0, 0.4944], ["Ga", 0.6667, 0.3333, 0.4944], ["Ga", 0.8333, 0.6667, 0.4944], ["Ga", 0.8333, 0.1667, 0.4944], ["N", 0.1667, 0.6667, 0.4805], ["N", 0.3333, 1.0, 0.4805], ["N", 0.1667, 0.1667, 0.4805], ["N", 0.3333, 0.5, 0.4805], ["N", 0.5, 0.8333, 0.4805], ["N", 0.5, 0.3333, 0.4805], ["N", 0.6667, 0.6667, 0.4805], ["N", 0.8333, 1.0, 0.4805], ["N", 0.6667, 0.1667, 0.4805], ["N", 0.8333, 0.5, 0.4805], ["N", 0.0, 0.8333, 0.4805], ["N", 1.0, 0.3333, 0.4805], ["Ga", 0.1667, 0.6667, 0.4382], ["Ga", 0.3333, 1.0, 0.4382], ["Ga", 0.1667, 0.1667, 0.4382], ["Ga", 0.3333, 0.5, 0.4382], ["Ga", 0.5, 0.8333, 0.4382], ["Ga", 0.5, 0.3333, 0.4382], ["Ga", 0.6667, 0.6667, 0.4382], ["Ga", 0.8333, 1.0, 0.4382], ["Ga", 0.6667, 0.1667, 0.4382], ["Ga", 0.8333, 0.5, 0.4382], ["Ga", 0.0, 0.8333, 0.4382], ["Ga", 1.0, 0.3333, 0.4382], ["N", 0.0, 0.5, 0.4244], ["N", 0.1667, 0.8333, 0.4244], ["N", 0.0, 0.0, 0.4244], ["N", 0.1667, 0.3333, 0.4244], ["N", 0.3333, 0.6667, 0.4244], ["N", 0.3333, 0.1667, 0.4244], ["N", 0.5, 0.5, 0.4244], ["N", 0.6667, 0.8333, 0.4244], ["N", 0.5, 0.0, 0.4244], ["N", 0.6667, 0.3333, 0.4244], ["N", 0.8333, 0.6667, 0.4244], ["N", 0.8333, 0.1667, 0.4244], ["Ga", 0.0, 0.5, 0.3821], ["Ga", 0.1667, 0.8333, 0.3821], ["Ga", 0.0, 0.0, 0.3821], ["Ga", 0.1667, 0.3333, 0.3821], ["Ga", 0.3333, 0.6667, 0.3821], ["Ga", 0.3333, 0.1667, 0.3821], ["Ga", 0.5, 0.5, 0.3821], ["Ga", 0.6667, 0.8333, 0.3821], ["Ga", 0.5, 0.0, 0.3821], ["Ga", 0.6667, 0.3333, 0.3821], ["Ga", 0.8333, 0.6667, 0.3821], ["Ga", 0.8333, 0.1667, 0.3821], ["N", 0.1667, 0.6667, 0.3682], ["N", 0.3333, 1.0, 0.3682], ["N", 0.1667, 0.1667, 0.3682], ["N", 0.3333, 0.5, 0.3682], ["N", 0.5, 0.8333, 0.3682], ["N", 0.5, 0.3333, 0.3682], ["N", 0.6667, 0.6667, 0.3682], ["N", 0.8333, 1.0, 0.3682], ["N", 0.6667, 0.1667, 0.3682], ["N", 0.8333, 0.5, 0.3682], ["N", 0.0, 0.8333, 0.3682], ["N", 1.0, 0.3333, 0.3682], ["H", 0.3333, 1.0, 0.3462], ["H", 0.1667, 0.1667, 0.3462], ["H", 0.3333, 0.5, 0.3462], ["H", 0.5, 0.8333, 0.3462], ["H", 0.6667, 0.6667, 0.3462], ["H", 0.6667, 0.1667, 0.3462], ["H", 0.8333, 0.5, 0.3462], ["H", 0.0, 0.8333, 0.3462], ["H", 1.0, 0.3333, 0.3462], ["Ga", 0.0008, 0.4966, 0.9968], ["Ga", 0.1638, 0.8312, 0.997], ["Ga", 0.9929, 0.0029, 0.9973], ["Ga", 0.1665, 0.3401, 0.0], ["Ga", 0.35, 0.6616, 0.9984], ["Ga", 0.3247, 0.1704, 0.9974], ["Ga", 0.4988, 0.5167, 0.0007], ["Ga", 0.6495, 0.8147, 0.9999], ["Ga", 0.4965, 0.0025, 0.0074], ["Ga", 0.6621, 0.3348, 1.0], ["Ga", 0.8387, 0.6673, 0.0083], ["Ga", 0.8259, 0.1623, 0.9981], ["N", 0.1731, 0.6655, 0.01], ["N", 0.3277, 0.0027, 0.0121], ["N", 0.1588, 0.1664, 0.0128], ["N", 0.329, 0.4961, 0.0173], ["N", 0.4971, 0.8383, 0.0155], ["N", 0.4946, 0.3394, 0.0117], ["N", 0.6748, 0.6662, 0.0169], ["N", 0.8203, 0.9905, 0.0117], ["N", 0.6643, 0.1693, 0.0144], ["N", 0.8353, 0.4978, 0.0138], ["N", 0.0028, 0.8393, 0.0133], ["N", 0.9919, 0.3289, 0.0129], ["Ga", 0.1682, 0.6659, 0.0541], ["Ga", 0.3307, 0.0005, 0.0561], ["Ga", 0.1657, 0.1674, 0.0552], ["Ga", 0.3324, 0.4993, 0.0576], ["Ga", 0.4993, 0.8321, 0.0573], ["Ga", 0.4985, 0.3344, 0.055], ["Ga", 0.6662, 0.6664, 0.0581], ["Ga", 0.8317, 0.9987, 0.0549], ["Ga", 0.6686, 0.1681, 0.0569], ["Ga", 0.8341, 0.4979, 0.0567], ["Ga", 0.0024, 0.8368, 0.0564], ["Ga", 0.9995, 0.333, 0.0553], ["N", 0.0, 0.5, 0.07], ["N", 0.1667, 0.8333, 0.07], ["N", 0.0, 0.0, 0.07], ["N", 0.1667, 0.3333, 0.07], ["N", 0.3333, 0.6667, 0.07], ["N", 0.3333, 0.1667, 0.07], ["N", 0.5, 0.5, 0.07], ["N", 0.6667, 0.8333, 0.07], ["N", 0.5, 0.0, 0.07], ["N", 0.6667, 0.3333, 0.07], ["N", 0.8333, 0.6667, 0.07], ["N", 0.8333, 0.1667, 0.07], ["Ga", 0.0, 0.5, 0.1123], ["Ga", 0.1667, 0.8333, 0.1123], ["Ga", 0.0, 0.0, 0.1123], ["Ga", 0.1667, 0.3333, 0.1123], ["Ga", 0.3333, 0.6667, 0.1123], ["Ga", 0.3333, 0.1667, 0.1123], ["Ga", 0.5, 0.5, 0.1123], ["Ga", 0.6667, 0.8333, 0.1123], ["Ga", 0.5, 0.0, 0.1123], ["Ga", 0.6667, 0.3333, 0.1123], ["Ga", 0.8333, 0.6667, 0.1123], ["Ga", 0.8333, 0.1667, 0.1123], ["N", 0.1667, 0.6667, 0.1262], ["N", 0.3333, 1.0, 0.1262], ["N", 0.1667, 0.1667, 0.1262], ["N", 0.3333, 0.5, 0.1262], ["N", 0.5, 0.8333, 0.1262], ["N", 0.5, 0.3333, 0.1262], ["N", 0.6667, 0.6667, 0.1262], ["N", 0.8333, 1.0, 0.1262], ["N", 0.6667, 0.1667, 0.1262], ["N", 0.8333, 0.5, 0.1262], ["N", 0.0, 0.8333, 0.1262], ["N", 1.0, 0.3333, 0.1262], ["Ga", 0.1667, 0.6667, 0.1685], ["Ga", 0.3333, 1.0, 0.1685], ["Ga", 0.1667, 0.1667, 0.1685], ["Ga", 0.3333, 0.5, 0.1685], ["Ga", 0.5, 0.8333, 0.1685], ["Ga", 0.5, 0.3333, 0.1685], ["Ga", 0.6667, 0.6667, 0.1685], ["Ga", 0.8333, 1.0, 0.1685], ["Ga", 0.6667, 0.1667, 0.1685], ["Ga", 0.8333, 0.5, 0.1685], ["Ga", 0.0, 0.8333, 0.1685], ["Ga", 1.0, 0.3333, 0.1685], ["N", 0.0, 0.5, 0.1823], ["N", 0.1667, 0.8333, 0.1823], ["N", 0.0, 0.0, 0.1823], ["N", 0.1667, 0.3333, 0.1823], ["N", 0.3333, 0.6667, 0.1823], ["N", 0.3333, 0.1667, 0.1823], ["N", 0.5, 0.5, 0.1823], ["N", 0.6667, 0.8333, 0.1823], ["N", 0.5, 0.0, 0.1823], ["N", 0.6667, 0.3333, 0.1823], ["N", 0.8333, 0.6667, 0.1823], ["N", 0.8333, 0.1667, 0.1823], ["Ga", 0.0, 0.5, 0.2246], ["Ga", 0.1667, 0.8333, 0.2246], ["Ga", 0.0, 0.0, 0.2246], ["Ga", 0.1667, 0.3333, 0.2246], ["Ga", 0.3333, 0.6667, 0.2246], ["Ga", 0.3333, 0.1667, 0.2246], ["Ga", 0.5, 0.5, 0.2246], ["Ga", 0.6667, 0.8333, 0.2246], ["Ga", 0.5, 0.0, 0.2246], ["Ga", 0.6667, 0.3333, 0.2246], ["Ga", 0.8333, 0.6667, 0.2246], ["Ga", 0.8333, 0.1667, 0.2246], ["N", 0.1667, 0.6667, 0.2385], ["N", 0.3333, 1.0, 0.2385], ["N", 0.1667, 0.1667, 0.2385], ["N", 0.3333, 0.5, 0.2385], ["N", 0.5, 0.8333, 0.2385], ["N", 0.5, 0.3333, 0.2385], ["N", 0.6667, 0.6667, 0.2385], ["N", 0.8333, 1.0, 0.2385], ["N", 0.6667, 0.1667, 0.2385], ["N", 0.8333, 0.5, 0.2385], ["N", 0.0, 0.8333, 0.2385], ["N", 1.0, 0.3333, 0.2385], ["H", 0.3333, 1.0, 0.2605], ["H", 0.1667, 0.1667, 0.2605], ["H", 0.3333, 0.5, 0.2605], ["H", 0.5, 0.8333, 0.2605], ["H", 0.6667, 0.6667, 0.2605], ["H", 0.6667, 0.1667, 0.2605], ["H", 0.8333, 0.5, 0.2605], ["H", 0.0, 0.8333, 0.2605], ["H", 1.0, 0.3333, 0.2605], ["Y", 0.4912, 0.2949, 0.9305], ["Y", 0.1063, 0.8322, 0.735], ["O", 0.9851, 0.0196, 0.9573], ["Y", 0.1766, 0.6618, 0.6786], ["O", 0.1798, 0.0261, 0.7037], ["Y", 0.8547, 0.6443, 0.8078], ["O", 0.6295, 0.9038, 0.7035], ["N", 0.423, 0.7857, 0.7986], ["Y", 0.1329, 0.1664, 0.6741], ["Y", 0.4326, 0.8247, 0.7312], ["O", 0.1306, 0.3251, 0.6475], ["N", 0.8865, 0.8306, 0.7204], ["O", 0.5578, 0.3566, 0.8512], ["O", 0.6415, 0.3342, 0.6468], ["O", 0.512, 0.6497, 0.7356], ["O", 0.7006, 0.1025, 0.8118], ["Hf", 0.7658, 0.4594, 0.8684], ["O", 0.6539, 0.5522, 0.7848], ["O", 0.7927, 0.3539, 0.7624], ["O", 0.3806, 0.796, 0.9404], ["Hf", 0.6954, 0.0642, 0.8652], ["O", 0.9086, 0.1438, 0.7713], ["O", 0.1821, 0.6261, 0.8424], ["O", 0.3174, 0.4361, 0.768], ["Y", 0.8167, 0.3374, 0.9306], ["O", 0.7493, 0.9316, 0.8447], ["O", 0.2669, 0.9035, 0.7714], ["O", 0.9667, 0.2547, 0.9095], ["O", 0.0094, 0.0161, 0.8127], ["N", 0.2354, 0.8659, 0.8997], ["Y", 0.1852, 0.6776, 0.7922], ["O", 0.2136, 0.6386, 0.7452], ["Y", 0.0868, 0.7588, 0.862], ["Y", 0.4023, 0.1134, 0.8626], ["Hf", 0.8274, 0.0008, 0.804], ["N", 0.5108, 0.6655, 0.9747], ["N", 0.4867, 0.9534, 0.8614], ["O", 0.978, 0.2497, 0.8277], ["O", 0.5016, 0.2806, 0.7562], ["O", 0.8507, 0.4512, 0.8237], ["Hf", 0.683, 0.0012, 0.6648], ["O", 0.2012, 0.412, 0.9637], ["O", 0.1618, 0.8256, 0.6499], ["O", 0.6949, 0.4344, 0.9076], ["O", 0.2299, 0.5424, 0.9085], ["Y", 0.1328, 0.2691, 0.7898], ["O", 0.9751, 0.499, 0.9573], ["Hf", 0.8632, 0.3076, 0.8], ["O", 0.975, 0.5488, 0.8901], ["Y", 0.7457, 0.6271, 0.7389], ["O", 0.5305, 0.6737, 0.8822], ["N", 0.992, 0.6311, 0.7049], ["O", 0.3119, 0.167, 0.6475], ["O", 0.9968, 0.5021, 0.6486], ["Y", 0.1936, 0.3305, 0.9225], ["O", 0.0818, 0.7878, 0.8126], ["O", 0.7363, 0.8428, 0.7774], ["Y", 0.8224, 0.9851, 0.7319], ["Y", 0.4781, 0.3578, 0.6701], ["Y", 0.5124, 0.6459, 0.7845], ["O", 0.3033, 0.1635, 0.9576], ["O", 0.6522, 0.3172, 0.9612], ["Y", 0.9711, 0.8303, 0.6745], ["Y", 0.4814, 0.3355, 0.803], ["O", 0.0925, 0.423, 0.7126], ["N", 0.4801, 0.5271, 0.6476], ["N", 0.507, 0.9789, 0.6488], ["N", 0.6795, 0.9691, 0.9047], ["N", 0.3065, 0.3292, 0.7073], ["O", 0.6513, 0.5231, 0.6986], ["O", 0.8052, 0.332, 0.7068], ["O", 0.2868, 0.1821, 0.8945], ["Y", 0.7653, 0.8011, 0.8778], ["O", 0.9152, 0.1124, 0.6932], ["Hf", 0.2046, 0.007, 0.8035], ["Y", 0.1464, 0.6683, 0.9297], ["O", 0.0023, 0.9934, 0.6458], ["Hf", 0.3218, 0.1882, 0.7314], ["Hf", 0.4456, 0.9345, 0.9077], ["O", 0.1863, 0.9878, 0.8486], ["Y", 0.1469, 0.9899, 0.9276], ["N", 0.8365, 0.6658, 0.8558], ["Hf", 0.4978, 0.9968, 0.7934], ["Y", 0.4113, 0.724, 0.8467], ["Y", 0.0988, 0.1224, 0.8594], ["Hf", 0.2961, 0.4915, 0.7265], ["O", 0.1874, 0.1103, 0.7654], ["N", 0.418, 0.1085, 0.812], ["O", 0.1972, 0.3451, 0.871], ["Y", 0.4484, 0.6474, 0.9278], ["O", 0.0488, 0.4369, 0.7809], ["O", 0.9534, 0.642, 0.7627], ["N", 0.9641, 0.9809, 0.8976], ["O", 0.2675, 0.2383, 0.8207], ["O", 0.1283, 0.8263, 0.9584], ["Y", 0.8084, 0.4928, 0.673], ["Hf", 0.8692, 0.061, 0.9262], ["Y", 0.3526, 0.0119, 0.6712], ["O", 0.2882, 0.8552, 0.7053], ["O", 0.4755, 0.1816, 0.7042], ["Y", 0.4232, 0.4417, 0.8685], ["O", 0.8134, 0.1742, 0.6431], ["N", 0.5746, 0.0409, 0.7518], ["Y", 0.5687, 0.6769, 0.6816], ["O", 0.5153, 0.1344, 0.9086], ["O", 0.8094, 0.1566, 0.9585], ["O", 0.7865, 0.2761, 0.8711], ["O", 0.4254, 0.4441, 0.9182], ["O", 0.8316, 0.6674, 0.6469], ["Hf", 0.9804, 0.4909, 0.7377], ["Y", 0.9595, 0.3126, 0.6747], ["Y", 0.0491, 0.4176, 0.8679], ["O", 0.4496, 0.5555, 0.8276], ["O", 0.6807, 0.8412, 0.6465], ["O", 0.3566, 0.6423, 0.6938], ["Hf", 0.6301, 0.2263, 0.7352]]}, "structure_after_r2scan": {"lattice_angstrom": [[9.567, 5.524, 0.0], [-9.567, 5.524, 0.0], [0.0, 0.0, 46.247]], "sites_fractional": [["Ga", 0.9985, 0.4982, 0.6077], ["Ga", 0.1663, 0.8342, 0.6089], ["Ga", 0.0002, 0.9992, 0.6066], ["Ga", 0.1629, 0.3327, 0.6079], ["Ga", 0.3369, 0.6655, 0.6], ["Ga", 0.3309, 0.1685, 0.6068], ["Ga", 0.4987, 0.5043, 0.6091], ["Ga", 0.67, 0.8298, 0.6061], ["Ga", 0.5033, 0.9989, 0.6092], ["Ga", 0.6617, 0.3307, 0.6071], ["Ga", 0.8325, 0.6659, 0.6069], ["Ga", 0.8313, 0.1684, 0.6038], ["N", 0.1676, 0.6675, 0.5942], ["N", 0.334, 0.9997, 0.5946], ["N", 0.165, 0.1678, 0.5929], ["N", 0.3285, 0.4957, 0.5921], ["N", 0.5036, 0.8329, 0.5925], ["N", 0.497, 0.335, 0.5932], ["N", 0.6679, 0.6656, 0.5923], ["N", 0.8339, 0.0001, 0.5926], ["N", 0.6622, 0.1657, 0.5921], ["N", 0.833, 0.4985, 0.5935], ["N", 0.0016, 0.8321, 0.5931], ["N", 0.9997, 0.3355, 0.5923], ["Ga", 0.1651, 0.6669, 0.5506], ["Ga", 0.3337, 0.0002, 0.5517], ["Ga", 0.1666, 0.167, 0.5509], ["Ga", 0.3328, 0.4973, 0.5501], ["Ga", 0.5023, 0.8354, 0.55], ["Ga", 0.4997, 0.3338, 0.5512], ["Ga", 0.6668, 0.666, 0.5507], ["Ga", 0.8339, 0.9999, 0.5505], ["Ga", 0.6653, 0.1668, 0.5505], ["Ga", 0.8328, 0.4996, 0.5512], ["Ga", 0.0001, 0.833, 0.551], ["Ga", 0.0007, 0.3341, 0.5505], ["N", 0.0, 0.5, 0.5367], ["N", 0.1667, 0.8333, 0.5367], ["N", 0.0, 0.0, 0.5367], ["N", 0.1667, 0.3333, 0.5367], ["N", 0.3333, 0.6667, 0.5367], ["N", 0.3333, 0.1667, 0.5367], ["N", 0.5, 0.5, 0.5367], ["N", 0.6667, 0.8333, 0.5367], ["N", 0.5, 0.0, 0.5367], ["N", 0.6667, 0.3333, 0.5367], ["N", 0.8333, 0.6667, 0.5367], ["N", 0.8333, 0.1667, 0.5367], ["Ga", 0.0, 0.5, 0.4944], ["Ga", 0.1667, 0.8333, 0.4944], ["Ga", 0.0, 0.0, 0.4944], ["Ga", 0.1667, 0.3333, 0.4944], ["Ga", 0.3333, 0.6667, 0.4944], ["Ga", 0.3333, 0.1667, 0.4944], ["Ga", 0.5, 0.5, 0.4944], ["Ga", 0.6667, 0.8333, 0.4944], ["Ga", 0.5, 0.0, 0.4944], ["Ga", 0.6667, 0.3333, 0.4944], ["Ga", 0.8333, 0.6667, 0.4944], ["Ga", 0.8333, 0.1667, 0.4944], ["N", 0.1667, 0.6667, 0.4805], ["N", 0.3333, 1.0, 0.4805], ["N", 0.1667, 0.1667, 0.4805], ["N", 0.3333, 0.5, 0.4805], ["N", 0.5, 0.8333, 0.4805], ["N", 0.5, 0.3333, 0.4805], ["N", 0.6667, 0.6667, 0.4805], ["N", 0.8333, 1.0, 0.4805], ["N", 0.6667, 0.1667, 0.4805], ["N", 0.8333, 0.5, 0.4805], ["N", 0.0, 0.8333, 0.4805], ["N", 1.0, 0.3333, 0.4805], ["Ga", 0.1667, 0.6667, 0.4382], ["Ga", 0.3333, 1.0, 0.4382], ["Ga", 0.1667, 0.1667, 0.4382], ["Ga", 0.3333, 0.5, 0.4382], ["Ga", 0.5, 0.8333, 0.4382], ["Ga", 0.5, 0.3333, 0.4382], ["Ga", 0.6667, 0.6667, 0.4382], ["Ga", 0.8333, 1.0, 0.4382], ["Ga", 0.6667, 0.1667, 0.4382], ["Ga", 0.8333, 0.5, 0.4382], ["Ga", 0.0, 0.8333, 0.4382], ["Ga", 1.0, 0.3333, 0.4382], ["N", 0.0, 0.5, 0.4244], ["N", 0.1667, 0.8333, 0.4244], ["N", 0.0, 0.0, 0.4244], ["N", 0.1667, 0.3333, 0.4244], ["N", 0.3333, 0.6667, 0.4244], ["N", 0.3333, 0.1667, 0.4244], ["N", 0.5, 0.5, 0.4244], ["N", 0.6667, 0.8333, 0.4244], ["N", 0.5, 0.0, 0.4244], ["N", 0.6667, 0.3333, 0.4244], ["N", 0.8333, 0.6667, 0.4244], ["N", 0.8333, 0.1667, 0.4244], ["Ga", 0.0, 0.5, 0.3821], ["Ga", 0.1667, 0.8333, 0.3821], ["Ga", 0.0, 0.0, 0.3821], ["Ga", 0.1667, 0.3333, 0.3821], ["Ga", 0.3333, 0.6667, 0.3821], ["Ga", 0.3333, 0.1667, 0.3821], ["Ga", 0.5, 0.5, 0.3821], ["Ga", 0.6667, 0.8333, 0.3821], ["Ga", 0.5, 0.0, 0.3821], ["Ga", 0.6667, 0.3333, 0.3821], ["Ga", 0.8333, 0.6667, 0.3821], ["Ga", 0.8333, 0.1667, 0.3821], ["N", 0.1667, 0.6667, 0.3682], ["N", 0.3333, 1.0, 0.3682], ["N", 0.1667, 0.1667, 0.3682], ["N", 0.3333, 0.5, 0.3682], ["N", 0.5, 0.8333, 0.3682], ["N", 0.5, 0.3333, 0.3682], ["N", 0.6667, 0.6667, 0.3682], ["N", 0.8333, 1.0, 0.3682], ["N", 0.6667, 0.1667, 0.3682], ["N", 0.8333, 0.5, 0.3682], ["N", 0.0, 0.8333, 0.3682], ["N", 1.0, 0.3333, 0.3682], ["H", 0.3333, 1.0, 0.3462], ["H", 0.1667, 0.1667, 0.3462], ["H", 0.3333, 0.5, 0.3462], ["H", 0.5, 0.8333, 0.3462], ["H", 0.6667, 0.6667, 0.3462], ["H", 0.6667, 0.1667, 0.3462], ["H", 0.8333, 0.5, 0.3462], ["H", 0.0, 0.8333, 0.3462], ["H", 1.0, 0.3333, 0.3462], ["Ga", 0.0025, 0.4965, 0.9966], ["Ga", 0.1656, 0.831, 0.9971], ["Ga", 0.9955, 0.0029, 0.9975], ["Ga", 0.1687, 0.3409, 0.0002], ["Ga", 0.3531, 0.662, 0.9975], ["Ga", 0.3269, 0.171, 0.9973], ["Ga", 0.5016, 0.5175, 0.0005], ["Ga", 0.652, 0.815, 0.9995], ["Ga", 0.4985, 0.0024, 0.0068], ["Ga", 0.6644, 0.335, 0.9998], ["Ga", 0.8407, 0.6679, 0.0079], ["Ga", 0.8283, 0.1623, 0.998], ["N", 0.1749, 0.6655, 0.0101], ["N", 0.33, 0.0032, 0.0122], ["N", 0.1614, 0.1672, 0.013], ["N", 0.3323, 0.4978, 0.0172], ["N", 0.499, 0.8381, 0.0152], ["N", 0.4969, 0.3396, 0.0117], ["N", 0.677, 0.6668, 0.0169], ["N", 0.8229, 0.9911, 0.0119], ["N", 0.6662, 0.1692, 0.0143], ["N", 0.8373, 0.4985, 0.0137], ["N", 0.0048, 0.8395, 0.0135], ["N", 0.9939, 0.3292, 0.0131], ["Ga", 0.1686, 0.6657, 0.0538], ["Ga", 0.331, 0.0006, 0.0558], ["Ga", 0.1659, 0.1675, 0.0551], ["Ga", 0.3327, 0.4996, 0.0574], ["Ga", 0.4993, 0.8321, 0.0569], ["Ga", 0.4986, 0.3346, 0.0548], ["Ga", 0.6665, 0.6664, 0.0579], ["Ga", 0.8318, 0.9986, 0.0547], ["Ga", 0.6687, 0.1681, 0.0565], ["Ga", 0.8343, 0.498, 0.0564], ["Ga", 0.0024, 0.8368, 0.0563], ["Ga", 0.9996, 0.3331, 0.0551], ["N", 0.0, 0.5, 0.07], ["N", 0.1667, 0.8333, 0.07], ["N", 0.0, 0.0, 0.07], ["N", 0.1667, 0.3333, 0.07], ["N", 0.3333, 0.6667, 0.07], ["N", 0.3333, 0.1667, 0.07], ["N", 0.5, 0.5, 0.07], ["N", 0.6667, 0.8333, 0.07], ["N", 0.5, 0.0, 0.07], ["N", 0.6667, 0.3333, 0.07], ["N", 0.8333, 0.6667, 0.07], ["N", 0.8333, 0.1667, 0.07], ["Ga", 0.0, 0.5, 0.1123], ["Ga", 0.1667, 0.8333, 0.1123], ["Ga", 0.0, 0.0, 0.1123], ["Ga", 0.1667, 0.3333, 0.1123], ["Ga", 0.3333, 0.6667, 0.1123], ["Ga", 0.3333, 0.1667, 0.1123], ["Ga", 0.5, 0.5, 0.1123], ["Ga", 0.6667, 0.8333, 0.1123], ["Ga", 0.5, 0.0, 0.1123], ["Ga", 0.6667, 0.3333, 0.1123], ["Ga", 0.8333, 0.6667, 0.1123], ["Ga", 0.8333, 0.1667, 0.1123], ["N", 0.1667, 0.6667, 0.1262], ["N", 0.3333, 1.0, 0.1262], ["N", 0.1667, 0.1667, 0.1262], ["N", 0.3333, 0.5, 0.1262], ["N", 0.5, 0.8333, 0.1262], ["N", 0.5, 0.3333, 0.1262], ["N", 0.6667, 0.6667, 0.1262], ["N", 0.8333, 1.0, 0.1262], ["N", 0.6667, 0.1667, 0.1262], ["N", 0.8333, 0.5, 0.1262], ["N", 0.0, 0.8333, 0.1262], ["N", 1.0, 0.3333, 0.1262], ["Ga", 0.1667, 0.6667, 0.1685], ["Ga", 0.3333, 1.0, 0.1685], ["Ga", 0.1667, 0.1667, 0.1685], ["Ga", 0.3333, 0.5, 0.1685], ["Ga", 0.5, 0.8333, 0.1685], ["Ga", 0.5, 0.3333, 0.1685], ["Ga", 0.6667, 0.6667, 0.1685], ["Ga", 0.8333, 1.0, 0.1685], ["Ga", 0.6667, 0.1667, 0.1685], ["Ga", 0.8333, 0.5, 0.1685], ["Ga", 0.0, 0.8333, 0.1685], ["Ga", 1.0, 0.3333, 0.1685], ["N", 0.0, 0.5, 0.1823], ["N", 0.1667, 0.8333, 0.1823], ["N", 0.0, 0.0, 0.1823], ["N", 0.1667, 0.3333, 0.1823], ["N", 0.3333, 0.6667, 0.1823], ["N", 0.3333, 0.1667, 0.1823], ["N", 0.5, 0.5, 0.1823], ["N", 0.6667, 0.8333, 0.1823], ["N", 0.5, 0.0, 0.1823], ["N", 0.6667, 0.3333, 0.1823], ["N", 0.8333, 0.6667, 0.1823], ["N", 0.8333, 0.1667, 0.1823], ["Ga", 0.0, 0.5, 0.2246], ["Ga", 0.1667, 0.8333, 0.2246], ["Ga", 0.0, 0.0, 0.2246], ["Ga", 0.1667, 0.3333, 0.2246], ["Ga", 0.3333, 0.6667, 0.2246], ["Ga", 0.3333, 0.1667, 0.2246], ["Ga", 0.5, 0.5, 0.2246], ["Ga", 0.6667, 0.8333, 0.2246], ["Ga", 0.5, 0.0, 0.2246], ["Ga", 0.6667, 0.3333, 0.2246], ["Ga", 0.8333, 0.6667, 0.2246], ["Ga", 0.8333, 0.1667, 0.2246], ["N", 0.1667, 0.6667, 0.2385], ["N", 0.3333, 1.0, 0.2385], ["N", 0.1667, 0.1667, 0.2385], ["N", 0.3333, 0.5, 0.2385], ["N", 0.5, 0.8333, 0.2385], ["N", 0.5, 0.3333, 0.2385], ["N", 0.6667, 0.6667, 0.2385], ["N", 0.8333, 1.0, 0.2385], ["N", 0.6667, 0.1667, 0.2385], ["N", 0.8333, 0.5, 0.2385], ["N", 0.0, 0.8333, 0.2385], ["N", 1.0, 0.3333, 0.2385], ["H", 0.3333, 1.0, 0.2605], ["H", 0.1667, 0.1667, 0.2605], ["H", 0.3333, 0.5, 0.2605], ["H", 0.5, 0.8333, 0.2605], ["H", 0.6667, 0.6667, 0.2605], ["H", 0.6667, 0.1667, 0.2605], ["H", 0.8333, 0.5, 0.2605], ["H", 0.0, 0.8333, 0.2605], ["H", 1.0, 0.3333, 0.2605], ["Y", 0.4967, 0.2975, 0.9302], ["Y", 0.1171, 0.8335, 0.7352], ["O", 0.9879, 0.0163, 0.9578], ["Y", 0.1847, 0.6624, 0.6785], ["O", 0.1898, 0.0275, 0.7038], ["Y", 0.8638, 0.6424, 0.8079], ["O", 0.636, 0.9007, 0.7035], ["N", 0.4343, 0.7877, 0.7979], ["Y", 0.1391, 0.1669, 0.6747], ["Y", 0.4389, 0.8228, 0.7315], ["O", 0.1349, 0.3227, 0.6473], ["N", 0.8927, 0.8325, 0.7203], ["O", 0.5674, 0.3575, 0.8509], ["O", 0.648, 0.3357, 0.6465], ["O", 0.5185, 0.6484, 0.7354], ["O", 0.7095, 0.1018, 0.8117], ["Hf", 0.775, 0.4593, 0.8685], ["O", 0.6644, 0.5522, 0.7846], ["O", 0.8021, 0.3535, 0.7624], ["O", 0.3857, 0.7971, 0.9414], ["Hf", 0.7029, 0.0609, 0.866], ["O", 0.9177, 0.1441, 0.7719], ["O", 0.1934, 0.6271, 0.8425], ["O", 0.3272, 0.434, 0.7681], ["Y", 0.8191, 0.3346, 0.9303], ["O", 0.7543, 0.9282, 0.8447], ["O", 0.2761, 0.9026, 0.7713], ["O", 0.9736, 0.2547, 0.9099], ["O", 0.0205, 0.0205, 0.8129], ["N", 0.2398, 0.866, 0.9005], ["Y", 0.1933, 0.6766, 0.7923], ["O", 0.2207, 0.6378, 0.7451], ["Y", 0.0974, 0.7588, 0.8619], ["Y", 0.4141, 0.1161, 0.8623], ["Hf", 0.8361, 0.9995, 0.8043], ["N", 0.5158, 0.6651, 0.9742], ["N", 0.4942, 0.9526, 0.8626], ["O", 0.9877, 0.2523, 0.8283], ["O", 0.5124, 0.2832, 0.756], ["O", 0.8596, 0.4491, 0.8238], ["Hf", 0.6914, 0.0002, 0.6654], ["O", 0.2035, 0.4135, 0.9642], ["O", 0.1697, 0.8265, 0.6497], ["O", 0.7006, 0.4342, 0.9075], ["O", 0.2399, 0.5471, 0.9089], ["Y", 0.1428, 0.2688, 0.7907], ["O", 0.9776, 0.4974, 0.9573], ["Hf", 0.8728, 0.3061, 0.7998], ["O", 0.9829, 0.548, 0.8901], ["Y", 0.7563, 0.6277, 0.739], ["O", 0.5396, 0.6731, 0.8812], ["N", 0.9995, 0.6324, 0.7048], ["O", 0.3191, 0.168, 0.6475], ["O", 0.0031, 0.5019, 0.6483], ["Y", 0.2026, 0.3361, 0.9226], ["O", 0.0909, 0.7875, 0.8126], ["O", 0.7463, 0.843, 0.7774], ["Y", 0.8276, 0.986, 0.7326], ["Y", 0.4855, 0.359, 0.6703], ["Y", 0.5235, 0.6461, 0.7843], ["O", 0.3084, 0.1669, 0.9576], ["O", 0.6571, 0.3193, 0.9611], ["Y", 0.9782, 0.8305, 0.6751], ["Y", 0.4901, 0.338, 0.803], ["O", 0.0986, 0.4205, 0.7128], ["N", 0.4845, 0.5277, 0.6477], ["N", 0.5134, 0.9752, 0.6491], ["N", 0.6879, 0.9648, 0.9052], ["N", 0.3142, 0.3294, 0.7072], ["O", 0.6598, 0.5266, 0.6982], ["O", 0.8127, 0.3344, 0.7064], ["O", 0.2995, 0.1865, 0.8942], ["Y", 0.775, 0.8012, 0.8781], ["O", 0.9176, 0.1106, 0.6928], ["Hf", 0.2139, 0.0064, 0.8036], ["Y", 0.1504, 0.667, 0.9301], ["O", 0.0114, 0.9939, 0.646], ["Hf", 0.332, 0.1906, 0.7316], ["Hf", 0.4478, 0.9341, 0.9083], ["O", 0.1974, 0.9885, 0.8486], ["Y", 0.1546, 0.9905, 0.9275], ["N", 0.8467, 0.6666, 0.8559], ["Hf", 0.508, 0.9983, 0.7928], ["Y", 0.4229, 0.7251, 0.8461], ["Y", 0.1103, 0.1239, 0.8597], ["Hf", 0.3029, 0.4911, 0.727], ["O", 0.2003, 0.1134, 0.7659], ["N", 0.4278, 0.1094, 0.8116], ["O", 0.206, 0.3474, 0.8716], ["Y", 0.4605, 0.6548, 0.9269], ["O", 0.0584, 0.4365, 0.7809], ["O", 0.9643, 0.6429, 0.7626], ["N", 0.9744, 0.9832, 0.8979], ["O", 0.2785, 0.2403, 0.8218], ["O", 0.1307, 0.8254, 0.9587], ["Y", 0.8156, 0.4938, 0.673], ["Hf", 0.8771, 0.0609, 0.9265], ["Y", 0.3593, 0.0124, 0.6716], ["O", 0.2956, 0.8544, 0.7052], ["O", 0.4839, 0.184, 0.704], ["Y", 0.4317, 0.4416, 0.8683], ["O", 0.8184, 0.1737, 0.6433], ["N", 0.586, 0.0423, 0.7511], ["Y", 0.5756, 0.6765, 0.6822], ["O", 0.5204, 0.1328, 0.9102], ["O", 0.8127, 0.1554, 0.9586], ["O", 0.7898, 0.2727, 0.8722], ["O", 0.4331, 0.4486, 0.9183], ["O", 0.8405, 0.669, 0.6467], ["Hf", 0.9895, 0.4917, 0.7378], ["Y", 0.9656, 0.313, 0.675], ["Y", 0.057, 0.4177, 0.8679], ["O", 0.4568, 0.5525, 0.8269], ["O", 0.6891, 0.8418, 0.6464], ["O", 0.3624, 0.641, 0.6941], ["Hf", 0.6397, 0.2283, 0.7351]]}, "definitions": "The barrier for holes is the channel's valence edge less the insulator's, and that for electrons is the insulator's conduction edge less the channel's. By our own rule, the glass's valence edge passes over one filled level for every 20 anions, which in oxides usually puts it 0.2 to 0.7 eV under the highest, and with nitrogen can put it further. Its conduction edge passes over up to as many empty levels that are spread over fewer than ten atoms.", "run_times": ["r²SCAN and HSE06 on the channel's crystal (4 atoms): 11 s on 16 vCPUs (Intel Xeon).", "melt, quench and vibrations of the glass with PET-MAD, 6 runs (100 atoms): 1,545 to 2,049 s each on 4 vCPUs (AMD EPYC).", "r²SCAN relaxation of the glass in the DFT code, 6 runs (100 atoms): 131 to 316 s each on 16 vCPUs (AMD EPYC, Intel Xeon).", "levels of the glass in the DFT code, once with HSE06 and twice with dielectric-dependent PBE0, 6 runs (100 atoms): 417 to 570 s each on 16 vCPUs (Intel Xeon).", "melt and quench of the insulator on the channel with PET-MAD, 10 runs (284 atoms): 1,032 to 2,130 s each on 16 vCPUs (AMD EPYC, Intel Xeon).", "r²SCAN relaxation of the stack in the DFT code, 10 runs (374 atoms): 495 to 1,016 s each on 16 vCPUs (AMD EPYC, Intel Xeon)."]}